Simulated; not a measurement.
{"formula": "Mg2MnGaN4", "space_group": "Pmn2_1", "property": "magnetic ordering temperature, exchange couplings and magnons", "method": {"name": "r²SCAN fit to collinear orders' energies, with a classical Monte Carlo", "program": "The DFT code and UppASD 6.0.2", "known_error": "On insulators in our tests, it came within a quarter of the measured ordering temperature for 8 of 17, and was mostly too high."}, "notes": ["The couplings are from the energies of collinear orders, with the relaxed crystal held. 21 runs were made, in cells of up to 32 atoms. The k-meshes have 48 to 96 points.", "The Curie–Weiss temperature is much rougher than an ordering temperature, and can have the wrong sign where couplings compete.", "A coupling's neighbours are the number of such pairs that an atom of its first site has, on average.", "With the same couplings, quantum spins S would have mean-field and Curie–Weiss temperatures (S + 1)/S times as large as these classical ones.", "For Cr, Mn, Fe and Ni, r²SCAN's couplings are about 1.2 to 2.2 times too strong (judging by Alaei et al., arXiv:2504.15764). Classical spins order too low, which partly hides that in the temperature.", "The remaining notes are on the crystal's structure and ground state.", "r²SCAN can choose the wrong magnetic order, or give one to a crystal that really has none."], "caution": "The crystal's structure or ground state is in some doubt; see the notes after the results.", "structure": {"cell": {"a": 6.372, "b": 5.7, "c": 5.14}, "sites": [["Mg", "4b", 0.2486, 0.1726, 0], ["Mn", "2a", 0, 0.6675, 0.0063], ["Ga", "2a", 0, 0.3468, 0.5048], ["N", "2a", 0, 0.3778, 0.8832], ["N", "2a", 0, 0.6539, 0.3491], ["N", "4b", 0.2375, 0.8174, 0.9087]], "relaxed_in": "r²SCAN", "starting_structure": "a calculated one from the Alexandria database"}, "values": {"curie_temperature_K": 12, "mean_field_temperature_K": 19, "curie_weiss_temperature_K": 19, "model_keeps_the_order": true, "magnon_bandwidth_meV": 13, "spin_wave_stiffness_meV_Å2": 12, "exchange_stiffness_pJ_per_m": 0.1, "mean_spins_with_what_they_induce_μB": {"Mn": 2.0}, "chief_couplings": [{"pair": "Mn–Mn", "distance_Å": 4.52, "neighbours": 4, "J_meV": 1.28}, {"pair": "Mn–Mn", "distance_Å": 5.14, "neighbours": 2, "J_meV": -0.75}, {"pair": "Mn–Mn", "distance_Å": 5.58, "neighbours": 4, "J_meV": 0.07}, {"pair": "Mn–Mn", "distance_Å": 5.7, "neighbours": 2, "J_meV": 0.53}, {"pair": "Mn–Mn", "distance_Å": 6.37, "neighbours": 2, "J_meV": -0.22}, {"pair": "Mn–Mn", "distance_Å": 7.68, "neighbours": 2, "J_meV": 0.11}, {"pair": "Mn–Mn", "distance_Å": 8.19, "neighbours": 4, "J_meV": 0.03}, {"pair": "Mn–Mn", "distance_Å": 8.55, "neighbours": 4, "J_meV": 0.03}]}, "ground_state": {"method": "r²SCAN", "program": "dft", "energy_above_hull_meV_per_atom": 135, "magnetic_order": "ferromagnetic"}, "notes_on_the_results": {"notes": ["They are fitted to E = −Σ J e·e over pairs of unit vectors, so a positive J favours parallel spins. There are 8 couplings, out to 8.5 Å, which take in those of longer bonds. The fit has no separate term for 2 bonds within that reach, the shortest at 7.68 Å, so their couplings are either missing or taken in by others. The fit misses the energies by 0.03 meV per spin, where those energies span 6.5 meV per spin.", "All of one atom's couplings add up to: Mn +4.98 meV.", "In the model this order is stable against every small turn, so no spiral, canting or other order lies lower.", "The magnons are from linear spin-wave theory without anisotropy. Their stiffness is the geometric mean of three principal values that run from 2.6 to 27 meV Å².", "The remaining notes are on the crystal's structure and ground state.", "The gap depends on the magnetic order: on the k-points of the final runs in r²SCAN, an order with opposed spins at +1.1 meV per Mn has a gap about 0.7 eV wider than the given order's.", "Without a U, the gap in r²SCAN of a compound with moments on an open d shell can be several times too narrow."]}, "run_times": {"this_property": ["r²SCAN single point, 20 runs (spin-polarised): from 12 s (16 atoms, 96 k-points) to 23 s (32 atoms, 48 k-points) on 16 vCPUs (AMD EPYC), summing to 5.6 min.", "r²SCAN single point (16 atoms, 96 k-points, spin-polarised): 23 s on 4 vCPUs (AMD EPYC).", "UppASD, classical Heisenberg Monte Carlo temperature scan with the model's ground state and spin waves (2 spins and 24 couplings per cell, supercells of some thousands of spins): 16 s on 16 vCPUs (Intel Xeon).", "Together these used 96 vCPU-minutes."]}}